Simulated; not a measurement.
{"title": "First ligand exchange, on hydroxylated α-Al₂O₃(0001), with 15.3 bridging OH per nm²: AlMe₂Cl monomer binds at O–H and loses Cl as HCl", "sort": "first ligand exchange", "process": "Steps of this sort occur in a precursor's half-cycle of atomic layer deposition. These molecules and this surface are one of many combinations that were calculated for comparison, and need not be a working process.", "equation": "O–H* + AlMe₂Cl → O–AlMe₂* + HCl", "notation": "A star marks what is bound to the surface. Me is methyl. AlMe₂Cl arrives as a monomer. Such compounds can form dimers or chains, and the energies leave out what it takes to part those.", "surface": "hydroxylated α-Al₂O₃(0001), with 15.3 bridging OH per nm²", "molecules": ["AlMe₂Cl, chlorodimethylaluminium (DMAC)", "HCl, hydrogen chloride"], "series": [{"series": "on several surfaces: AlMe₂Cl monomer binds at X–H and loses Cl as HCl", "what_changes": "the surface", "here": "hydroxylated α-Al₂O₃(0001), with 15.3 bridging OH per nm²"}, {"series": "on hydroxylated α-Al₂O₃(0001), with 15.3 bridging OH per nm²: AlMe₂L binds at O–H and loses L as HL", "what_changes": "the ligand L", "here": "Cl (monomer)"}, {"series": "on hydroxylated α-Al₂O₃(0001), with 15.3 bridging OH per nm²: a precursor of Al binds at O–H and loses Cl as HCl", "what_changes": "the rest of the precursor", "here": "AlMe₂Cl monomer"}, {"series": "on hydroxylated α-Al₂O₃(0001), with 15.3 bridging OH per nm²: AlMe₂Cl monomer binds at O–H and loses L as HL", "what_changes": "which ligand L reacts", "here": "Cl"}], "method": {"slab": "The slab was cut from the bulk crystal, with 4 Al–O₃–Al layers, of which the lowest is held. Each outer Al was replaced by three H. Its back is bare and relaxed. The cell has r²SCAN+rVV10's own lattice constants. For this record DFT relaxed all but the 35 held atoms of the slab's 154 (Al₄₉H₂₁O₈₄), in a periodic cell of 12.58 by 12.58 Å at 120° (1.37 nm²) that is 22.5 Å high. Any DFT that went into making the slab beforehand, as for its lattice constants, was done in our DFT code, another plane-wave PAW code.", "dft": "Plane-wave PAW DFT in VASP 6.6.1, with a cutoff of 500 eV, the Γ point alone, Gaussian smearing of 0.01 eV and a dipole correction. Each gas is one molecule in a box, at the same cutoff. The PAW datasets are VASP's Al, C_GW_new, Cl_h, H_GW and O_GW_new, whose projectors are applied in real space on slabs. Structures were converged on r²SCAN+rVV10's own forces, to 0.03 eV/Å unless a doubt says otherwise, by our optimiser, in which a learned potential only chooses the next point. Each energy is then a single point from a fresh start, with its total moment held at a whole number. Where a closed shell on a slab had orbitals that polarise easily, or a narrow gap, a start with opposed moments was tried too, and a triplet if that won, if the gap was narrow or, in r²SCAN+rVV10, if one atom had filled and empty levels close together. A molecule with a small gap was tried at other total moments. Other methods began from r²SCAN+rVV10's moments, and on a slab kept an open shell's total. The lowest state is given, and that search can miss a lower one. The values in HSE06-D3(BJ), rev-vdW-DF2 and RPBE are such single points on r²SCAN+rVV10's structures, and not those methods' own minima or saddles. RPBE has no dispersion term, so can put a state that dispersion binds, as it does a large adsorbed molecule, far too high. Short launches in RPBE start each run, seed its spins, and print the charges of r²SCAN+rVV10's orbitals, which they then hold still. Their energies and forces, of which VASP can warn, aren't used.", "search": "Paths were searched with the potential PET-MAD (PET-MAD-S 1.6, learned from r²SCAN without spin), with D3(BJ) added. From 14 choices of reacting atoms it relaxed 197 poses with the bonds half made, tried to climb from 33 of them to saddles, and drove the bonds from 20 other starts, and found 14 paths, repeats included. The choices were of these sorts: at an OH bonded to two Al, with that group's own hydrogen; at an OH bonded to two Al, with the proton of a neighbour, an OH bonded to two Al; at an OH bonded to two Al, with that group's own hydrogen, from a start that also touches an OH bonded to two Al. A second learned potential made 177 further searches for saddles and relaxed 200 poses of the adsorbed gas. The path that is given began as the second potential's proposal. 6 of the lowest paths were then tried in DFT. The record gives one that runs downhill from the gas if there is one, and otherwise the lowest, preferring those without side reactions. Each saddle has a negative curvature in DFT, and was followed down on both sides. A lower path, or another reaction altogether, may exist. Any barrier between the gas and the path's start wasn't searched for in DFT.", "zero_point_terms": "They are harmonic, from the vibrations of 17 atoms at and around the reacting bonds, with all the others held. Each is for r²SCAN+rVV10's own states, and needn't suit a method whose value is between others. DFT's are from central differences of 0.03 Å, which soften the turning of an X–H, so that a free H₂'s or HF's reads up to about 200i cm⁻¹. "}, "known_errors": ["This sort of step missed our check against measurements. Against 4 measured apparent activation energies, of silanes with silica's OH and of water with Al–CH₃, with zero-point terms added, r²SCAN+rVV10 was off by 0.27 eV on average (31% of their mean size), and too low in 2. On the same structures the error was 0.26 eV (30%) in HSE06-D3(BJ), 0.28 eV (33%) in rev-vdW-DF2, 0.48 eV (56%) in RPBE. Of 5 differences over 0.3 eV between those cases, r²SCAN+rVV10 had the right sign in 3, and was off by 0.45 eV (55%) on average. One reference was measured in supercritical CO₂, and one is our slope through two measured rates. No barrier of a metal precursor, or on a nitride, was checked. As a rough test of energies, one molecule's ligand exchanges in r²SCAN+rVV10 released this share of a whole cycle's measured heat, which includes the film's condensation: 72% for Al₂O₃. These checks, and any counts of repeated searches, are from calculations in our DFT code, another code. On our DFT code's structures for 81 cases, VASP's barriers and energies differed from that code's by a mean 0.016 eV in r²SCAN+rVV10 (1.4% of their mean size), by 0.009 eV or less in HSE06-D3(BJ) and RPBE (under 1%), and by 0.031 eV in rev-vdW-DF2 (3%). In the 38 quickest of 64 cases that were repeated whole, r²SCAN+rVV10's values differed by a median 0.013 eV (1%). But three of those searches ended with another path or site, and had values up to fourfold, or 1.5 eV, apart.", "In 97 random steps of this kind, searched with one potential, a second search with twice the tries found a path more than 0.1 eV lower, or one with no barrier, in 16, where barriers averaged 0.9 eV. Three slower ones hadn't ended, and neither search can find a mechanism that wasn't among its routes.", "In our DFT code, a finer k-mesh moved barriers and reaction energies by under 0.01 eV on average (under 1%), and by 0.17 eV at most.", "Energies are electronic ones, extrapolated to no smearing, with no zero-point, thermal or entropy terms and no spin–orbit coupling. They hold for this slab and coverage, and the slab's size wasn't varied for this case."], "doubts": ["Some of these results are doubtful; see the notes after them."], "reacting_bonds": {"site_and_mechanism": "at an OH bonded to two Al, with that group's own hydrogen, from a start that also touches an OH bonded to two Al", "bonds_to_form": ["H151–Cl164", "Al155–O128"], "bonds_to_break": ["O128–H151"], "pairs_that_the_search_drew_together": ["Al155–O114"], "bonds_free_to_break_or_stay": ["Al155–Cl164"]}, "outcome": "One saddle was found on the path. The path's largest rise is from the adsorbed complex to the products apart.", "values": [{"quantity": "barrier", "definition": "The energy of the saddle less that of the adsorbed complex. The path itself starts 0.05 eV above the latter, and no barrier between those two was calculated.", "eV": null}, {"quantity": "saddle's energy from the gas", "definition": "The energy of the saddle less that of the reactants apart. It's negative where the saddle lies below the gas's level.", "eV": null}, {"quantity": "reverse barrier", "definition": "The energy of the saddle less that of the path's end.", "eV": null}, {"quantity": "largest rise", "definition": "Each method's own largest rise from one state to a later one, between the reactants and the products, among the states that it calculated. In r²SCAN+rVV10 it's from the adsorbed complex to the products apart.", "eV": {"r²SCAN+rVV10": 1.69, "HSE06-D3(BJ)": 1.67, "rev-vdW-DF2": 1.55, "RPBE": 1.32}, "agreement": "The slab's 3 methods with dispersion span 0.14 eV, or 8% of r²SCAN+rVV10's value.", "zero_point_term_to_add_eV": {"r²SCAN+rVV10": -0.18}}, {"quantity": "adsorption energy", "definition": "The energy of the adsorbed complex less that of the reactants apart. It's negative where the gas binds, before it reacts. Places near the reacting sites were searched, and DFT also began from the lowest pose of a separate search over the whole face.", "eV": {"r²SCAN+rVV10": -2.05, "HSE06-D3(BJ)": -2.11, "rev-vdW-DF2": -1.84, "RPBE": -0.65}, "agreement": "The slab's 3 methods with dispersion agree on the sign, and span 0.27 eV, or 13% of r²SCAN+rVV10's value. RPBE, without dispersion, has the same sign as r²SCAN+rVV10.", "zero_point_term_to_add_eV": {"r²SCAN+rVV10": 0.08}}, {"quantity": "reaction energy", "definition": "The energy of the products apart less that of the reactants apart. It's negative where the step releases energy. The surface after was relaxed from this path's end, and may not be in its lowest form.", "eV": {"r²SCAN+rVV10": -0.36, "HSE06-D3(BJ)": -0.45, "rev-vdW-DF2": -0.29, "RPBE": 0.51}, "agreement": "The slab's 3 methods with dispersion agree on the sign, and span 0.16 eV, or 44% of r²SCAN+rVV10's value. RPBE, without dispersion, has the opposite sign to r²SCAN+rVV10.", "zero_point_term_to_add_eV": {"r²SCAN+rVV10": -0.1}}, {"quantity": "reaction energy to the lowest product found", "definition": "The same equation's energy, to the lowest product found, which DFT relaxed from a like state that this or another case had reached on the same face. This case's series take this value.", "eV": {"r²SCAN+rVV10": -0.75, "HSE06-D3(BJ)": -0.84, "rev-vdW-DF2": -0.64, "RPBE": 0.11}, "agreement": "The slab's 3 methods with dispersion agree on the sign, and span 0.20 eV, or 27% of r²SCAN+rVV10's value. RPBE, without dispersion, has the opposite sign to r²SCAN+rVV10."}, {"quantity": "reaction energy before anything leaves", "definition": "The energy of the path's end less that of the reactants apart.", "eV": {"r²SCAN+rVV10": -0.96, "HSE06-D3(BJ)": -1.04, "rev-vdW-DF2": -0.86, "RPBE": 0.4}, "agreement": "The slab's 3 methods with dispersion agree on the sign, and span 0.18 eV, or 19% of r²SCAN+rVV10's value. RPBE, without dispersion, has the opposite sign to r²SCAN+rVV10.", "zero_point_term_to_add_eV": {"r²SCAN+rVV10": -0.05}}, {"quantity": "desorption energy of what leaves", "definition": "The energy of the products apart less that of the path's end. It includes the surface's relaxation afterwards, and no barrier to it was searched for.", "eV": {"r²SCAN+rVV10": 0.6, "HSE06-D3(BJ)": 0.59, "rev-vdW-DF2": 0.57, "RPBE": 0.11}, "agreement": "The slab's 3 methods with dispersion agree on the sign, and span 0.03 eV, or 5% of r²SCAN+rVV10's value. RPBE, without dispersion, has the same sign as r²SCAN+rVV10.", "zero_point_term_to_add_eV": {"r²SCAN+rVV10": -0.05}}], "notes": ["The first search's path had its top at -0.71 eV from the reactants apart in r²SCAN+rVV10, and a saddle at which none of the step's bonds was clearly changing. So the search was repeated from another seed. That gave a path whose saddles and end reach -0.71 eV, and whose last energy, with any further reactions, is -0.36 eV. It was less sound or not clearly better, so this record gives the first. The first's last energy is -0.36 eV.", "No rate is given, since the barrier or the vibrations that were calculated don't support one.", "HSE06-D3(BJ)'s exact exchange is on VASP's coarser grid (PRECFOCK = Fast). "], "states": {"about": "All of these are r²SCAN+rVV10's, unless a key names another method. An atom's number is its place in the cell, and a bonded neighbour is any atom within about 1.3 times the sum of the covalent radii, which at a saddle can be a mere contact. Energies count from the surface before the step, with any arriving gas far away. An imaginary wavenumber is from DFT's curvature along a direction that the optimiser's model gave, so its size is roughly a lower limit. Stiff vibrations are the harmonic ones above 1300 cm⁻¹, of the atoms around the reacting bonds alone. A slab's gap and edges are those of the whole thin slab at its k-points, surface states and underside included, so they aren't the material's own. Where a molecule has no bound empty level, its LUMO is a state of its box. The dipole is the whole cell's, and is positive where its positive end is on top. Bader's charges are from VASP's smooth valence density, in basins that critic2 found, and in tests lay up to 0.23 e from those of our DFT code (about 6% of Si's, and 10% of H's). ", "in_order": [{"state": "the surface before the step", "is": "a minimum", "lengths_Å": {"O128–H151": 0.97}, "stiff_vibrations_per_cm": [3583, 3806], "bonded_neighbours_Å": {"O114": "H135 0.96, Al110 1.83, Al100 1.94", "H151": "O128 0.97"}, "bader_charges_e": {"O114": -1.46, "O128": -1.52, "H151": 0.67}, "gap_eV": {"r²SCAN+rVV10": 4.98, "HSE06-D3(BJ)": 5.65}, "band_edges_from_the_vacuum_eV": {"r²SCAN+rVV10": {"highest_filled": -5.57, "lowest_empty": -0.59}, "HSE06-D3(BJ)": {"highest_filled": -6.33, "lowest_empty": -0.68}}, "dipole_e_Å": 0.84}, {"state": "the arriving gas", "is": "a molecule of AlC₂H₆Cl", "lengths_Å": {"Al155–Cl164": 2.11}, "bonded_neighbours_Å": {"Al155": "C160 1.94, C156 1.94, Cl164 2.11", "Cl164": "Al155 2.11"}, "bader_charges_e": {"Al155": 2.27, "Cl164": -0.83}, "homo_lumo_gap_eV": {"r²SCAN+rVV10": 5.8, "HSE06-D3(BJ)": 6.48}}, {"state": "the adsorbed complex", "is": "a minimum off the path, the lowest that was found with the gas whole, which may lie at another site", "energy_eV": -2.05, "lengths_Å": {"Al155–Cl164": 2.23, "Al155–O129": 1.9, "Al155–H152": 2.32}, "bonded_neighbours_Å": {"O129": "H152 0.99, Al155 1.90, Al110 1.91, Al101 2.13", "H152": "O129 0.99", "Al155": "O129 1.90, C160 1.97, C156 1.98, Cl164 2.23", "Cl164": "Al155 2.23"}, "bader_charges_e": {"O129": -1.56, "H152": 0.69, "Al155": 2.35, "Cl164": -0.83, "sum over the atoms from the gas": 0.04}, "gap_eV": {"r²SCAN+rVV10": 5.13, "HSE06-D3(BJ)": 5.72}, "dipole_e_Å": 0.0, "other_bonds_since_the_reactants": "O129–Al155 formed"}, {"state": "the path's start", "is": "a minimum", "energy_eV": -2.0, "lengths_Å": {"H151–Cl164": 3.04, "Al155–O128": 1.89, "O128–H151": 0.99, "Al155–O114": 3.35, "Al155–Cl164": 2.22}}, {"state": "the saddle", "is": "a saddle", "lengths_Å": {"H151–Cl164": 1.3, "Al155–O128": 1.81, "O128–H151": 2.32, "Al155–O114": 2.51, "Al155–Cl164": 3.43}, "angles_deg": {"O128–H151–Cl164": 144, "Al155–Cl164–H151": 46, "H151–O128–Al155": 80, "Cl164–Al155–O128": 75}, "bonded_neighbours_Å": {"O114": "H135 0.97, Al110 1.82, Al100 1.88", "H151": "Cl164 1.30", "Al155": "O128 1.81, O121 1.94, C160 1.97, C156 2.01", "Cl164": "H151 1.30"}, "bader_charges_e": {"O114": -1.5, "O128": -1.64, "H151": 0.35, "Al155": 2.37, "Cl164": -0.35}, "gap_eV": {"r²SCAN+rVV10": 4.44, "HSE06-D3(BJ)": 5.06}, "dipole_e_Å": -0.03, "other_bonds_since_the_reactants": "O121–Al155 formed"}, {"state": "the path's end", "is": "a minimum", "energy_eV": -0.96, "lengths_Å": {"H151–Cl164": 1.37, "Al155–O128": 1.81, "O128–H151": 3.3, "Al155–O114": 2.43, "Al155–Cl164": 3.93}, "bonded_neighbours_Å": {"O114": "H135 0.97, Al110 1.81, Al100 1.89", "H151": "Cl164 1.37", "Al155": "O128 1.81, O121 1.97, C160 1.97, C156 2.01", "Cl164": "H151 1.37"}, "bader_charges_e": {"O114": -1.51, "O128": -1.65, "H151": 0.46, "Al155": 2.37, "Cl164": -0.54}, "gap_eV": {"r²SCAN+rVV10": 4.27, "HSE06-D3(BJ)": 4.91}, "dipole_e_Å": -0.27, "other_bonds_since_the_reactants": "O121–Al155 formed"}, {"state": "the surface after the step", "is": "a minimum", "lengths_Å": {"Al155–O128": 1.8, "Al155–O114": 2.4}, "bonded_neighbours_Å": {"O114": "H135 0.97, Al110 1.82, Al100 1.90, Al155 2.40", "Al155": "O128 1.80, O121 1.96, O114 2.40, C160 1.97, C156 2.02"}, "bader_charges_e": {"O114": -1.51, "O128": -1.65, "Al155": 2.38}, "gap_eV": {"r²SCAN+rVV10": 4.34, "HSE06-D3(BJ)": 4.92}, "band_edges_from_the_vacuum_eV": {"r²SCAN+rVV10": {"highest_filled": -5.52, "lowest_empty": -1.18}, "HSE06-D3(BJ)": {"highest_filled": -6.1, "lowest_empty": -1.19}}, "dipole_e_Å": 0.1, "other_bonds_since_the_reactants": "O121–Al155 formed"}, {"state": "the leaving gas", "is": "a molecule of HCl", "lengths_Å": {"H151–Cl164": 1.28}, "stiff_vibrations_per_cm": [2974], "bonded_neighbours_Å": {"H151": "Cl164 1.28", "Cl164": "H151 1.28"}, "bader_charges_e": {"H151": 0.29, "Cl164": -0.29}, "homo_lumo_gap_eV": {"r²SCAN+rVV10": 7.81, "HSE06-D3(BJ)": 8.31}}]}, "structures": {"about": "Positions in Å of the reacting groups and the atoms that hold them, with the vacuum along +z. The slab is periodic in its plane, so two bonded atoms may be printed a cell apart. The minima and saddles are r²SCAN+rVV10's."}, "notes_on_the_results": {"doubts": ["Another proposed path, which might be lower, came to nothing in DFT. It reacted in another way first.", "At the saddle none of the step's own bonds is clearly forming or breaking: each is either well beyond a bond's length or little changed by the unstable mode, in which H151 moves most. So it's either a very loose saddle or that of another motion on the way, such as a group's turning. Values that rest on it are this path's, and a better path may lie lower."]}, "run_times": ["search for the step's paths with the learned potential PET-MAD and D3(BJ), 2 runs (164 atoms): 6,260 to 14,909 s each on 16 vCPUs (AMD EPYC).", "first guesses at the step's saddles with the learned potential PET-MAD and D3(BJ), 2 runs (164 atoms): 363 to 577 s each on 16 vCPUs (AMD EPYC, Intel Xeon).", "searches for saddles and their ends with a learned potential, and not DFT, 6 runs (164 atoms): 27 to 249 s each on one shared H100.", "turning groups about their bonds, with no energies, 2 runs: 3 to 4 s each on 4 vCPUs (AMD EPYC, Intel Xeon).", "relaxations with a learned potential, and not DFT, 3 runs (162 to 164 atoms): 28 to 44 s each on one shared H100.", "checks of the proposed structures with the learned potential PET-MAD and D3(BJ), 3 runs (164 atoms): 56 to 307 s each on 8 vCPUs (AMD EPYC, Intel Xeon).", "r²SCAN+rVV10 relaxation in VASP, with the learned potential PET-MAD choosing the steps (154 atoms): 700 s on 16 vCPUs (AMD EPYC).", "r²SCAN+rVV10 single point in VASP, after a rough start in RPBE, 25 runs (154 to 164 atoms): 272 to 532 s each on 32 vCPUs (AMD EPYC, Intel Xeon).", "r²SCAN+rVV10 relaxation of a molecule in VASP, with the learned potential PET-MAD choosing the steps, 3 runs (2 to 10 atoms): 67 to 507 s each on 8 vCPUs (AMD EPYC).", "r²SCAN+rVV10 single point of a molecule in VASP, after a rough start in RPBE, 3 runs (2 to 10 atoms): 100 to 121 s each on 8 vCPUs (AMD EPYC).", "r²SCAN+rVV10 search for saddles and their ends in VASP, with the learned potential PET-MAD choosing the steps, 2 runs (164 atoms): 34,263 to 39,416 s each on 32 vCPUs (AMD EPYC).", "r²SCAN+rVV10 relaxation in VASP, with the learned potential PET-MAD choosing the steps, 18 runs (154 to 164 atoms): 286 to 708 s each on 32 vCPUs (AMD EPYC, Intel Xeon).", "search for the lowest product with the learned potential PET-MAD and D3(BJ) (164 atoms): 586 s on 16 vCPUs (AMD EPYC).", "relaxations with the learned potential PET-MAD and D3(BJ) (162 atoms): 299 s on 16 vCPUs (Intel Xeon).", "rev-vdW-DF2 single point in VASP, after a rough start in RPBE, 9 runs (154 to 164 atoms): 228 to 407 s each on 16 vCPUs (AMD EPYC, Intel Xeon).", "RPBE single point in VASP, after a rough start in RPBE, 9 runs (154 to 164 atoms): 213 to 347 s each on 16 vCPUs (AMD EPYC, Intel Xeon).", "HSE06-D3(BJ) single point in VASP, after a rough start in RPBE, 9 runs (154 to 164 atoms): 475 to 1,067 s each on 32 vCPUs (AMD EPYC, Intel Xeon).", "rev-vdW-DF2 single point of a molecule in VASP, after a rough start in RPBE, 3 runs (2 to 10 atoms): 39 to 64 s each on 8 vCPUs (AMD EPYC).", "RPBE single point of a molecule in VASP, after a rough start in RPBE, 3 runs (2 to 10 atoms): 19 to 69 s each on 8 vCPUs (AMD EPYC).", "HSE06-D3(BJ) single point of a molecule in VASP, after a rough start in RPBE, 3 runs (2 to 10 atoms): 27 to 46 s each on 8 vCPUs (AMD EPYC).", "r²SCAN+rVV10 force constants by finite differences in VASP, 8 runs (154 to 164 atoms): 3,226 to 13,723 s each on 32 vCPUs (AMD EPYC, Intel Xeon).", "r²SCAN+rVV10 force constants by finite differences in VASP, 3 runs (2 to 10 atoms): 292 to 2,296 s each on 8 vCPUs (AMD EPYC)."]}